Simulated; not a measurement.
{"formula": "Ba4AgGe3", "space_group": "Pmm2", "property": "electric field gradients and quadrupole couplings", "method": {"name": "r²SCAN", "program": "dft", "known_error": "In our tests on 74 crystals, none a known magnet or with a U, 83 quadrupole couplings lay typically 10% from the measured ones, but small ones can be far off, and in four salts with nearly degenerate d orbitals Fe's Mössbauer splittings were mostly 1.6 to 3 times too large."}, "notes": ["The gradients are for atoms at rest. Vzz is the tensor's principal value of largest size. A coupling is the size of eQVzz/h, for the isotope's tabulated quadrupole moment Q (Stone, IAEA, INDC(NDS)-0833, 2021). A site's number counts its element's sites in the structure's order.", "The gradients are those of the magnetic state, whose order, uneven filling of the orbitals or slight distortion can give a site a gradient or an asymmetry that the structure's symmetry forbids. Where it makes a site's atoms differ, the largest is given. An NQR line leaves out the hyperfine field of that order, which would split it."], "caution": "Some of these results are doubtful; see the notes after them.", "values": {"sites": {"Ba1": {"Vzz_1e21_V_per_m2": 5.1, "asymmetry": 0.49, "Vzz_axis": "along c", "isotope": "137Ba", "quadrupole_coupling_size_MHz": 29.1, "highest_NQR_line_MHz": 15.1}, "Ba2": {"Vzz_1e21_V_per_m2": 7.37, "asymmetry": 0.58, "Vzz_axis": "along c (towards a neighbouring Ge)", "isotope": "137Ba", "quadrupole_coupling_size_MHz": 42.1, "highest_NQR_line_MHz": 22.2}, "Ba3": {"Vzz_1e21_V_per_m2": -2.09, "asymmetry": 0.33, "Vzz_axis": "along a", "isotope": "137Ba", "quadrupole_coupling_size_MHz": 11.9, "highest_NQR_line_MHz": 6.07}, "Ba4": {"Vzz_1e21_V_per_m2": 8.56, "asymmetry": 0.49, "Vzz_axis": "along a", "isotope": "137Ba", "quadrupole_coupling_size_MHz": 48.8, "highest_NQR_line_MHz": 25.4}, "Ag": {"Vzz_1e21_V_per_m2": -15.6, "asymmetry": 0.75}, "Ge1": {"Vzz_1e21_V_per_m2": -12.2, "asymmetry": 0.99, "isotope": "73Ge", "quadrupole_coupling_size_MHz": 58.0, "highest_NQR_line_MHz": 8.85}, "Ge2": {"Vzz_1e21_V_per_m2": -7.21, "asymmetry": 0.14, "isotope": "73Ge", "quadrupole_coupling_size_MHz": 34.2, "highest_NQR_line_MHz": 5.68}, "Ge3": {"Vzz_1e21_V_per_m2": -13.6, "asymmetry": 0.8, "isotope": "73Ge", "quadrupole_coupling_size_MHz": 64.5, "highest_NQR_line_MHz": 10.2}}}, "structure": {"cell": {"a": 4.553, "b": 4.99, "c": 12.104}, "sites": [["Ba", "1a", 0, 0, 0], ["Ba", "1b", 0, 0.5, 0.487], ["Ba", "1c", 0.5, 0, 0.2685], ["Ba", "1d", 0.5, 0.5, 0.7663], ["Ag", "1a", 0, 0, 0.6807], ["Ge", "1b", 0, 0.5, 0.1947], ["Ge", "1c", 0.5, 0, 0.5678], ["Ge", "1d", 0.5, 0.5, 0.0687]], "relaxed_in": "r²SCAN", "starting_structure": "a calculated one from the Alexandria database"}, "ground_state": {"method": "r²SCAN", "program": "dft", "energy_above_hull_meV_per_atom": 66, "magnetic_order": "ferromagnetic", "kind_of_order_is_decided_in_this_method": false}, "notes_on_the_results": {"notes": ["At Ag, Ge1, Ge2 and Ge3, a coarser mesh of k-points may change the gradient by up to a quarter, or by 0.04 × 10²¹ V/m² where it is small.", "Where the asymmetry is near 1, Vzz's sign and axis say little.", "The remaining notes are on the crystal's structure and ground state.", "The magnetic order is undecided, since no order with opposed spins was tried. DFT often gives a metal weak moments that the real one lacks, so this one's may not be real."]}, "run_times": {"this_property": ["r²SCAN single point with electric field gradients, 2 runs (8 atoms, spin-polarised): 90 s (704 k-points) and 2.8 min (1,430 k-points) on 16 vCPUs (AMD EPYC)."]}}